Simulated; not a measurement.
{"formula": "BP", "space_group": "P6_3mc", "property": "point defect", "of": {"defect": "Al on B's site"}, "method": {"name": "r²SCAN supercell at one k-point, searched from several starting structures in PBEsol, corrected for its size, and set against HSE06's band edges", "program": "VASP 6.6.1, with our DFT code for the band edges and the permittivity, and pydefect 0.10.1 for the correction", "known_error": "This sort of defect wasn't checked systematically, but donors' levels deeper than 0.1 eV were 0.4 eV from measured ones on average, and anion vacancies' 0.6 eV; formation energies were 0.5 eV off for Schottky and Frenkel pairs, nearly all in halides, and a like calculation of neutral oxygen vacancies was 0.8 eV off."}, "notes": ["Charges from +2 to −2 were calculated, in a supercell of 72 atoms whose images lie 9.6 Å apart. There, at one mean-value k-point, away from Γ, VASP relaxed 13 defect structures with PBEsol, and then, with r²SCAN, the best at each charge that the defect held. A relaxation stops, often at its first step in the second functional, once it is predicted to gain under 4 meV more in the first or 8 meV in the second, and that gain is counted. One that runs out of steps may have up to 50 meV left. The size correction (after Kumagai and Oba) uses a static permittivity of 8.6 to 9.1 by axis.", "An electron that might trap itself beside it wasn't sought. Only the nearest neighbours are listed, so longer bonds may be left out.", "The remaining notes are on the crystal's structure and ground state.", "A real form can lie above another if it is made at high pressure or temperature. DFT can also misrank two forms, as r²SCAN puts rutile above anatase, and hcp Co above bcc.", "The gap in r²SCAN is typically 20 to 30% too narrow, by our tests."], "values": {"host_band_gap_eV": 1.71, "stable_charges": [0], "transition_levels": [], "formation_energy_with_fermi_level_at_valence_band_top_eV": {"0": 2.69}, "formation_energy_with_fermi_level_in_mid_gap_eV": 2.69, "growth_for_these_energies": {"favours_the_defect": "most", "chemical_potentials_from_elements_at_0_K_eV": {"Al": -0.82, "B": -0.27}, "in_equilibrium_with": ["solid AlP from the Materials Project"]}}, "structure": {"cell": {"a": 3.191, "c": 5.295}, "sites": [["B", "2b", "1/3", "2/3", 0], ["P", "2b", "1/3", "2/3", 0.3742]], "relaxed_in": "r²SCAN", "starting_structure": "a calculated one from the Materials Project"}, "ground_state": {"method": "r²SCAN", "program": "our DFT code", "energy_above_hull_meV_per_atom": 14, "magnetic_order": "none"}, "notes_on_the_results": {"notes": ["Aligned by the mean electrostatic potential, HSE06's valence-band top lies 0.38 eV below r²SCAN's, and its conduction-band bottom 0.11 eV above r²SCAN's, whose gap is 1.22 eV with the supercell's settings. Unless it is said below, a deep level stays put while those edges move, so its depth changes by that edge's shift.", "The defect is neutral at every Fermi level, with no level in the gap.", "At a charge of 0, it has 4 P at 2.18 Å, where B had 4 P at 1.96 Å.", "The remaining notes are on the crystal's structure and ground state.", "The crystal lies 14 meV per atom above another structure of this formula, a measured one (COD 9008835) in space group F-43m."]}, "run_times": {"this_property": ["Our DFT code, r²SCAN single point (4 atoms, 245 k-points): 3 s on 4 vCPUs (Intel Xeon 6975P-C).", "Our DFT code, HSE06 single point with band energies (4 atoms, 405 k-points, bands at 1 k-point): 20 s on 16 vCPUs (Intel Xeon).", "Our DFT code, r²SCAN single point with band energies (4 atoms, 486 k-points, bands at 4 k-points): 3 s on 4 vCPUs (Intel Xeon 6975P-C).", "Our DFT code, r²SCAN DFPT Γ-point phonons, permittivity and Born charges with their ground state (4 atoms, 405 k-points, further k-points of its own for the field's response): 23 s on 4 vCPUs (Intel Xeon).", "pydefect, finite-size charge corrections, 12 runs: 2 to 3 s each on 4 vCPUs (AMD EPYC), summing to 28 s.", "Its runs, timed or not, include those on the perfect crystal, and any on an element, but not those behind its hull of competing phases."]}}